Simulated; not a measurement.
{"material": "amorphous SiO₂/largely crystalline HfO₂ with an oxide layer of Nb", "family": "dipole layers between amorphous silica and largely crystalline hafnia", "design": {"dopant": "Nb", "codopant": null, "share": 50}, "added_cations_1e14_per_cm2": {"Nb": 7.26}, "method": "Learned potentials made this structure. NEP89 quenched the two films, and PET-MAD relaxed them, and then, with every mass set to 25 u, melted the middle of the stack at 5000 K, held it at 3200 K for 4.5 ps, cooled it to 1400 K in 9 ps and then to 100 K, and relaxed it. r²SCAN at 500 eV (PAW, Γ point, dipole correction) then relaxed it for up to 12 steps, towards 0.12 eV/Å. Atoms tagged 0 stayed where the potentials put them, and those tagged 2 moved as one body. The undoped stacks' and crystalline oxides' values were calculated beforehand in the DFT code, with the same PAW files. A threshold shift is the vacuum step of a blank, which is the same stack with a layer of HfO₂, less this stack's.", "check_against_measurements": "This method missed its check: for six elements, differences between mean shifts were 0.32 V off, where 0.25 was allowed and predicting no change gives 0.44. That supports a large change's direction, and not its size. The other quantities are unchecked. No measured shift was compared for Nb.", "limits": "There is no silicon channel, gate metal or fixed charge, and the layer was put at the interface by hand. The potentials have no explicit long-range electrostatics. PET-MAD's energies favour large dipoles more than r²SCAN's do, so it probably exaggerates differences between layers. The slab's free faces can set its gap. The melt's height is fixed by an assumed volume for each oxide, which the added thickness mostly repeats.", "note": "This is one small glass. Its step scatters from glass to glass by 0.6 to 1.2 V, depending on the layer, so only the mean of many is a prediction. A state's shares are as the DFT code divides it among the atoms, and another division would give other shares.", "zero_of_the_shifts": "The blank only adds HfO₂ to HfO₂, which should shift nothing, yet its vacuum step lies 0.26 ± 0.05 V from that of the stack with no layer, for an unknown cause. So the zero of these shifts is unsure by about that much, and those from the blank were mostly more negative than the measured ones. This layer's mean shift is negative from the blank and positive from the stack with no layer, so the calculation doesn't show which way it moves a threshold.", "threshold_shift_of_all_cells_V": {"mean": -0.194, "standard_error": 0.054, "cells": 128, "mean_from_the_stack_with_no_layer": 0.071}, "r2SCAN": {"vacuum_step_hafnia_less_silica_eV": -1.088, "slab_gap_eV": 2.832, "highest_filled_state_shares": {"Si": 0.0, "O": 0.94, "Hf": 0.06, "Nb": 0.0}, "lowest_empty_state_shares": {"Si": 0.0, "O": 0.3, "Hf": 0.01, "Nb": 0.68}, "threshold_shift_V": -0.385, "largest_force_left_eV_per_angstrom": 0.075, "dopants": {"Nb": {"effective_coordination_number": 4.98, "oxygen_bond_angstrom": 1.933, "share_of_its_oxygens_on_Si": 0.27, "share_of_its_oxygens_on_Hf": 0.43}}, "Si_O_Si_bridges": 44, "oxygens_on_one_Si": 8, "O_O_bonds": 0}, "structure_from_the_learned_potentials": {"cell_angstrom": [10.5, 10.5, 30.0], "elements": "Si Si O O O O O Si O O Si O O O Si O O O Si O O Si Si O O O O Si O O O O Si O Si O Si O Si O O O O O Si O Si Si Si O O Si Si O O O O O O Si O O O O O Si O Si Si O Si O O O O Hf O Hf Hf Hf O O O O O O Hf Hf Hf O O O Hf Hf Hf O O O O O Hf O O O O Hf Hf O O Hf O Hf O O O Hf Hf O O O Hf Hf O O Hf O Hf Hf O Hf O Hf O O O O O O O O O O O O O Nb O O Nb O O O O O O Nb O O O Nb O O O O O Nb Nb O O Nb Nb O", "tags": "0001110101000000110010010001101100011110110111111000000001011011000101102221221221121121121221121121222211112222121212121211112221221111111122221111111111111111111111111111", "positions_angstrom": [[7.484, 8.54, 6.377], [7.099, 0.85, 6.366], [1.597, 6.34, 6.035], [6.15, 9.402, 12.45], [1.36, 4.077, 18.986], [7.154, 7.767, 10.739], [4.735, 9.194, 9.044], [2.156, 9.441, 11.806], [6.748, 2.186, 5.5], [9.777, 1.848, 11.378], [2.865, 2.581, 6.502], [6.34, 3.605, 7.61], [8.898, 7.745, 6.424], [1.711, 3.65, 6.066], [1.023, 4.974, 6.677], [5.766, 0.5, 7.266], [2.653, 5.559, 12.361], [6.93, 5.854, 12.584], [5.43, 6.338, 6.141], [4.28, 2.982, 5.862], [8.589, 9.904, 11.798], [6.027, 9.98, 8.516], [9.657, 0.68, 8.196], [1.015, 0.889, 18.632], [5.428, 6.012, 7.756], [2.886, 7.628, 7.992], [1.308, 4.886, 8.279], [3.909, 5.188, 11.411], [0.847, 6.471, 10.807], [9.919, 5.189, 6.485], [6.742, 10.367, 9.949], [0.486, 6.345, 13.674], [6.574, 5.019, 8.393], [10.076, 2.051, 8.99], [5.82, 3.424, 6.069], [1.559, 2.867, 10.394], [7.165, 9.358, 11.179], [3.017, 2.415, 13.216], [1.426, 6.601, 12.339], [6.456, 7.503, 5.711], [3.96, 2.084, 10.631], [10.001, 4.451, 10.082], [7.07, 8.876, 7.925], [1.859, 8.115, 12.679], [6.436, 6.345, 11.122], [6.605, 5.13, 10.008], [0.538, 7.236, 15.106], [4.311, 2.468, 12.192], [9.822, 0.207, 11.085], [3.097, 2.569, 8.102], [2.08, 8.963, 5.906], [1.762, 10.338, 6.736], [2.645, 7.499, 6.387], [8.332, 1.097, 7.386], [2.472, 10.2, 8.18], [7.482, 9.965, 5.566], [10.321, 6.966, 8.436], [2.555, 8.815, 10.373], [4.007, 6.961, 5.698], [0.395, 5.71, 9.434], [3.367, 10.267, 12.48], [2.395, 1.121, 5.982], [9.624, 10.217, 9.509], [3.474, 4.558, 9.965], [0.201, 0.15, 7.066], [9.241, 6.435, 7.314], [7.943, 5.784, 8.006], [10.453, 2.88, 10.276], [3.154, 8.936, 8.914], [0.766, 10.257, 11.649], [3.004, 3.011, 9.676], [5.884, 4.93, 5.413], [5.523, 4.093, 22.57], [5.526, 7.594, 22.564], [8.051, 0.6, 22.764], [0.211, 7.653, 20.393], [8.048, 7.598, 22.761], [4.267, 0.594, 24.148], [5.073, 0.448, 20.396], [9.516, 4.096, 24.159], [2.797, 7.591, 22.755], [5.11, 6.415, 14.869], [4.128, 5.933, 20.324], [0.276, 0.607, 22.566], [4.019, 3.67, 15.627], [1.454, 5.802, 20.918], [4.268, 4.092, 24.153], [7.891, 2.408, 19.179], [5.281, 0.449, 16.986], [5.557, 2.346, 24.527], [9.842, 2.974, 16.69], [0.272, 4.094, 22.576], [9.517, 7.597, 24.148], [7.944, 5.93, 19.424], [10.467, 4.125, 20.479], [3.117, 2.34, 24.582], [1.293, 9.404, 20.926], [9.382, 2.345, 20.648], [0.308, 9.348, 24.51], [4.112, 9.249, 20.383], [1.685, 9.344, 23.043], [0.275, 7.593, 22.566], [2.801, 0.597, 22.757], [3.118, 9.342, 24.568], [9.417, 5.853, 20.802], [10.492, 0.523, 20.446], [5.185, 4.074, 20.468], [6.436, 4.358, 18.904], [8.367, 5.852, 24.581], [9.52, 0.598, 24.151], [5.528, 0.604, 22.568], [1.681, 2.344, 23.056], [8.941, 4.149, 18.971], [5.556, 9.345, 24.515], [3.865, 0.94, 18.515], [6.933, 5.846, 23.053], [5.307, 4.183, 17.103], [8.048, 4.097, 22.773], [3.882, 3.854, 18.735], [3.118, 5.847, 24.579], [5.24, 7.658, 20.534], [6.935, 9.348, 23.052], [4.045, 2.292, 20.621], [6.573, 7.538, 19.077], [7.892, 9.253, 19.266], [6.63, 2.385, 20.748], [4.266, 7.591, 24.143], [1.68, 5.841, 23.055], [8.37, 9.347, 24.579], [2.551, 5.75, 19.028], [0.307, 5.849, 24.527], [6.933, 2.348, 23.058], [1.107, 3.629, 14.672], [6.33, 0.201, 18.802], [6.636, 9.375, 20.952], [7.648, 7.615, 14.723], [6.64, 5.778, 20.994], [1.468, 7.332, 18.845], [8.9, 0.658, 18.845], [8.619, 4.671, 14.382], [8.369, 2.346, 24.587], [5.556, 5.845, 24.52], [0.309, 2.344, 24.53], [2.797, 4.093, 22.77], [4.575, 8.924, 17.009], [0.333, 1.339, 16.837], [2.066, 7.539, 15.585], [4.1, 0.934, 15.336], [6.938, 5.981, 14.511], [5.41, 1.512, 12.844], [9.35, 0.396, 16.04], [1.325, 0.952, 15.363], [4.752, 4.037, 12.186], [4.812, 6.515, 11.199], [3.92, 6.096, 17.352], [3.938, 7.538, 15.977], [6.117, 2.316, 17.239], [1.472, 2.244, 20.778], [9.347, 9.366, 20.658], [2.602, 2.313, 19.097], [4.247, 8.759, 14.442], [6.84, 5.093, 16.24], [6.534, 10.281, 15.203], [0.002, 6.053, 16.15], [10.05, 8.492, 15.122], [4.957, 10.247, 13.632], [10.105, 4.374, 15.397], [7.859, 8.964, 17.186], [2.137, 2.47, 17.111], [8.289, 9.389, 15.551], [2.772, 2.42, 15.086], [9.125, 7.546, 18.994]]}, "structure_after_r2SCAN": {"cell_angstrom": [10.5, 10.5, 30.0], "elements": "Si Si O O O O O Si O O Si O O O Si O O O Si O O Si Si O O O O Si O O O O Si O Si O Si O Si O O O O O Si O Si Si Si O O Si Si O O O O O O Si O O O O O Si O Si Si O Si O O O O Hf O Hf Hf Hf O O O O O O Hf Hf Hf O O O Hf Hf Hf O O O O O Hf O O O O Hf Hf O O Hf O Hf O O O Hf Hf O O O Hf Hf O O Hf O Hf Hf O Hf O Hf O O O O O O O O O O O O O Nb O O Nb O O O O O O Nb O O O Nb O O O O O Nb Nb O O Nb Nb O", "tags": "0001110101000000110010010001101100011110110111111000000001011011000101102221221221121121121221121121222211112222121212121211112221221111111122221111111111111111111111111111", "positions_angstrom": [[7.484, 8.54, 6.377], [7.099, 0.85, 6.366], [1.597, 6.34, 6.035], [6.11, 9.285, 12.327], [1.175, 3.751, 18.652], [7.189, 7.719, 10.645], [4.735, 9.194, 9.044], [2.067, 9.355, 11.765], [6.748, 2.186, 5.5], [9.757, 1.83, 11.374], [2.865, 2.581, 6.502], [6.34, 3.605, 7.61], [8.898, 7.745, 6.424], [1.711, 3.65, 6.066], [1.023, 4.974, 6.677], [5.766, 0.5, 7.266], [2.692, 5.542, 12.376], [6.975, 5.757, 12.471], [5.43, 6.338, 6.141], [4.28, 2.982, 5.862], [8.567, 9.862, 11.786], [6.027, 9.98, 8.516], [9.657, 0.68, 8.196], [0.903, 0.587, 18.296], [5.428, 6.012, 7.756], [2.886, 7.628, 7.992], [1.308, 4.886, 8.279], [3.936, 5.142, 11.421], [0.887, 6.413, 10.768], [9.919, 5.189, 6.485], [6.76, 10.364, 9.93], [0.415, 6.176, 13.567], [6.574, 5.019, 8.393], [10.076, 2.051, 8.99], [5.82, 3.424, 6.069], [1.569, 2.82, 10.385], [7.17, 9.303, 11.116], [2.98, 2.282, 12.966], [1.413, 6.516, 12.304], [6.456, 7.503, 5.711], [4.034, 2.05, 10.512], [10.006, 4.429, 10.079], [7.07, 8.876, 7.925], [1.74, 8.053, 12.652], [6.451, 6.316, 11.062], [6.598, 5.076, 9.991], [0.446, 7.03, 15.015], [4.361, 2.377, 12.084], [9.784, 0.194, 11.073], [3.097, 2.569, 8.102], [2.08, 8.963, 5.906], [1.762, 10.338, 6.736], [2.645, 7.499, 6.387], [8.332, 1.097, 7.386], [2.472, 10.2, 8.18], [7.482, 9.965, 5.566], [10.321, 6.966, 8.436], [2.505, 8.748, 10.342], [4.007, 6.961, 5.698], [0.388, 5.687, 9.415], [3.289, 10.179, 12.398], [2.395, 1.121, 5.982], [9.596, 10.21, 9.498], [3.462, 4.54, 9.978], [0.201, 0.15, 7.066], [9.241, 6.435, 7.314], [7.943, 5.784, 8.006], [10.461, 2.86, 10.283], [3.154, 8.936, 8.914], [0.718, 10.221, 11.622], [3.01, 2.995, 9.664], [5.884, 4.93, 5.413], [5.292, 3.768, 22.211], [5.294, 7.269, 22.205], [7.819, 0.275, 22.406], [0.004, 7.322, 20.03], [7.816, 7.273, 22.402], [4.035, 0.268, 23.789], [4.879, 0.166, 20.068], [9.285, 3.771, 23.801], [2.565, 7.265, 22.396], [5.063, 6.12, 14.725], [3.918, 5.637, 19.997], [0.045, 0.281, 22.207], [3.886, 3.422, 15.359], [1.236, 5.475, 20.557], [4.037, 3.766, 23.794], [7.695, 2.041, 18.867], [5.168, 0.265, 16.715], [5.325, 2.021, 24.168], [9.789, 2.723, 16.398], [0.041, 3.769, 22.218], [9.285, 7.272, 23.79], [7.741, 5.601, 19.044], [10.242, 3.795, 20.121], [2.886, 2.014, 24.223], [1.09, 9.08, 20.556], [9.159, 2.011, 20.326], [0.077, 9.023, 24.152], [3.93, 8.962, 19.994], [1.454, 9.019, 22.684], [0.043, 7.267, 22.207], [2.569, 0.272, 22.398], [2.886, 9.016, 24.21], [9.206, 5.53, 20.423], [10.312, 0.191, 20.091], [4.973, 3.782, 20.139], [6.232, 4.058, 18.609], [8.136, 5.527, 24.222], [9.289, 0.273, 23.792], [5.296, 0.279, 22.209], [1.449, 2.019, 22.697], [8.734, 3.798, 18.626], [5.325, 9.02, 24.156], [3.722, 0.682, 18.199], [6.701, 5.521, 22.694], [5.171, 4.026, 16.81], [7.817, 3.772, 22.414], [3.702, 3.56, 18.394], [2.887, 5.522, 24.22], [5.043, 7.361, 20.167], [6.704, 9.023, 22.693], [3.806, 2.003, 20.31], [6.382, 7.238, 18.71], [7.717, 8.938, 18.952], [6.4, 2.065, 20.419], [4.034, 7.266, 23.784], [1.449, 5.516, 22.696], [8.138, 9.022, 24.22], [2.355, 5.441, 18.7], [0.076, 5.523, 24.168], [6.701, 2.023, 22.699], [1.016, 3.42, 14.374], [6.233, 0.025, 18.518], [6.422, 9.057, 20.597], [7.559, 7.429, 14.544], [6.438, 5.482, 20.632], [1.274, 7.015, 18.494], [8.786, 0.329, 18.513], [8.541, 4.441, 14.187], [8.137, 2.021, 24.228], [5.325, 5.52, 24.161], [0.077, 2.018, 24.171], [2.566, 3.768, 22.412], [4.483, 8.688, 16.791], [0.229, 1.051, 16.505], [1.976, 7.364, 15.449], [3.955, 0.699, 15.088], [6.901, 5.767, 14.385], [5.406, 1.377, 12.748], [9.181, 0.256, 15.668], [1.211, 0.67, 15.027], [4.775, 3.96, 12.164], [4.831, 6.476, 11.189], [3.805, 5.832, 17.09], [3.86, 7.335, 15.752], [5.953, 2.112, 16.896], [1.251, 1.932, 20.443], [9.144, 9.04, 20.34], [2.416, 2.026, 18.788], [4.217, 8.49, 14.205], [6.848, 4.915, 16.146], [6.381, 10.105, 15.005], [-0.06, 5.798, 16.011], [9.957, 8.281, 15.03], [4.873, 10.091, 13.501], [10.038, 4.153, 15.171], [7.738, 8.794, 16.888], [1.974, 2.209, 16.786], [8.18, 9.213, 15.262], [2.623, 2.21, 14.806], [8.931, 7.236, 18.635]]}, "run_times": ["melt and quench of 2 cells with the learned potential PET-MAD, 64 runs (172 atoms): 2,460 to 5,323 s each on 4 vCPUs (AMD EPYC, Intel Xeon).", "r²SCAN relaxation, 128 runs (172 atoms): 103 to 619 s each on 16 vCPUs (AMD EPYC, Intel Xeon).", "HSE06 single point, 4 runs (172 atoms): 422 to 573 s each on 16 vCPUs (AMD EPYC)."]}